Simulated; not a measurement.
{"material": "amorphous Si₀.₆Hf₀.₄O₂ on 3C-SiC", "family": "amorphous insulators on silicon, germanium and other cubic channels", "design": {"channel": "3C-SiC", "host": "Si", "guest": "Hf", "share": 0.4, "nitrogen": 0}, "what": "one periodic stack of amorphous Si₀.₆Hf₀.₄O₂ and 3C-SiC(001), with two interfaces", "formula": "Hf12C60O80Si88", "method": "A stack is periodic, with two abrupt interfaces on 3C-SiC(001), and has no native oxide, interlayer, hydrogen or fixed charge. Both of the channel's faces end in Si. The insulator has just enough extra anions to take the electrons of the faces' cut bonds. The insulator was melted and quenched between the faces by the learned potential PET-MAD, with every mass set to 25 u, under restraints that keep the channel whole, its back bonds free of anions, the anions apart and the film unpolarised. Then r²SCAN relaxed it for up to about eight steps at one k-point, with the channel's inner planes held, and lined up the two sides by the potentials at their atoms. The insulator's edges are medians over 6 cells of the glass alone, which PET-MAD quenched and r²SCAN relaxed. They are from PBE0 with 1/ε∞ of exact exchange, in one snapshot of PET-MAD's zero-point and 300 K vibrations. The channel's edges are HSE06's at r²SCAN's lattice, with the valence edge raised as spin–orbit coupling raises r²SCAN's. The code is our DFT code, but for the channel's lattice and spin–orbit shift and the glass's ε∞, which are VASP's.", "check_against_measurements": {"summary": "This method failed its check, against internal photoemission from one group on 12 channels and photoemission from seven groups on silicon. Between channels, a change in the insulator's conduction edge over the channel's valence edge was 0.68 eV off (root mean square), where 0.5 was allowed and predicting no change gives 0.70. A change of insulator was 0.69 eV off for electrons, against 0.64, and 0.87 for holes, against 0.92. Without silica, both were about twice as far off as predicting no change. Against internal photoemission, the conduction edges of insulators other than silica lay 0.5 eV too low on silicon, on average, and 0.5 eV too high on germanium. Barriers for holes were 0.7 eV too high on average, and Al₂O₃'s and HfO₂'s on silicon 0.9 to 2.3 eV too high. Nine of the alloy channels weren't compared, SiGe among them. The channel's gap, which the barrier for electrons subtracts, is unchecked, as are the density, the permittivity and the bonds.", "properties": {}}, "caveats": ["The potential feels no long-range field, and it sets where the ions near the interface end up, and so the interface's dipole. Melting eight pairs again in r²SCAN moved their mean barriers by up to 0.7 eV, and the standard errors leave that out.", "A stack has a gap if r²SCAN gives it over 0.3 eV at its one k-point. The others are averaged in, and the mean is unsound if they are the majority.", "By our own rule, a cell is partly crystallised if its cations' strongest Bragg peak is over half a perfect crystal's. Glassy ones have 0.15 to 0.4 of it, and some lie between.", "The hybrid's gaps of these glasses can miss those of real films by about 2 eV either way. Silica's is 9.9 eV against a measured 8.9 (Afanas'ev and Stesmans, 2000)."], "against_photoemission": "This very pair wasn't compared. In the check's SiO₂ on 3C-SiC, the insulator's conduction edge over the channel's valence edge is within 0.1 eV of one group's measured value, and the barrier for holes is 1.09 eV above what follows from that group's gap of the insulator. This design may miss by another amount.", "this_stack": {"electron_barrier_ev": 2.412, "hole_barrier_ev": 3.347, "r2scan_gap_at_one_k_point_ev": 2.599}, "mean_of_all_stacks": {"electron_barrier_ev": 2.93, "hole_barrier_ev": 2.829, "percent_with_a_gap": 100.0}, "partly_crystallised": false, "strongest_bragg_peak_of_the_cations": 0.309, "mean_atom_of_the_channel_faces": {"bonds_to_insulator_anions": 2.0, "bonds_to_insulator_cations": 0.0, "bonds_along_the_face": 0.0, "share_with_under_four_bonds": 0.0}, "largest_force_left_ev_angstrom": 0.124, "quench_ps": 13.8, "structure_from_learned_potential": {"lattice_angstrom": [[8.708, 4.354, 0.0], [-4.354, 8.708, 0.0], [0.0, 0.0, 32.378]], "sites_fractional": [["Si", 0.9828, 0.9959, 0.4016], ["Si", 0.2686, 0.0785, 0.4062], ["Si", 0.1974, 0.3994, 0.403], ["Si", 0.4814, 0.4956, 0.4006], ["Si", 0.4122, 0.8033, 0.4009], ["Si", 0.6971, 0.8995, 0.4029], ["Si", 0.6257, 0.2209, 0.4071], ["Si", 0.9123, 0.3043, 0.4013], ["Si", 0.7647, 0.5805, 0.4048], ["Si", 0.1245, 0.7173, 0.4106], ["C", 0.2497, 0.2431, 0.3726], ["C", 0.3465, 0.95, 0.3692], ["C", 0.4475, 0.6498, 0.368], ["C", 0.5497, 0.3488, 0.3694], ["C", 0.6473, 0.0565, 0.3727], ["C", 0.7476, 0.7442, 0.3718], ["C", 0.8456, 0.45, 0.3692], ["C", 0.9482, 0.1496, 0.3686], ["C", 0.0492, 0.8465, 0.3715], ["C", 0.1468, 0.5561, 0.3731], ["Si", 0.1, 0.1981, 0.3361], ["Si", 0.1977, 0.8982, 0.336], ["Si", 0.296, 0.6012, 0.3363], ["Si", 0.3995, 0.295, 0.3371], ["Si", 0.4981, 0.0044, 0.3372], ["Si", 0.599, 0.6985, 0.3357], ["Si", 0.6983, 0.3991, 0.3352], ["Si", 0.7974, 0.1012, 0.3362], ["Si", 0.8998, 0.7947, 0.3376], ["Si", 0.9981, 0.5046, 0.3375], ["C", 0.15, 0.05, 0.3026], ["C", 0.45, 0.15, 0.3026], ["C", 0.35, 0.45, 0.3026], ["C", 0.65, 0.55, 0.3026], ["C", 0.55, 0.85, 0.3026], ["C", 0.85, 0.95, 0.3026], ["C", 0.75, 0.25, 0.3026], ["C", 0.05, 0.35, 0.3026], ["C", 0.95, 0.65, 0.3026], ["C", 0.25, 0.75, 0.3026], ["Si", 0.0, 0.0, 0.269], ["Si", 0.3, 0.1, 0.269], ["Si", 0.2, 0.4, 0.269], ["Si", 0.5, 0.5, 0.269], ["Si", 0.4, 0.8, 0.269], ["Si", 0.7, 0.9, 0.269], ["Si", 0.6, 0.2, 0.269], ["Si", 0.9, 0.3, 0.269], ["Si", 0.8, 0.6, 0.269], ["Si", 0.1, 0.7, 0.269], ["C", 0.25, 0.25, 0.2353], ["C", 0.35, 0.95, 0.2353], ["C", 0.45, 0.65, 0.2353], ["C", 0.55, 0.35, 0.2353], ["C", 0.65, 0.05, 0.2353], ["C", 0.75, 0.75, 0.2353], ["C", 0.85, 0.45, 0.2353], ["C", 0.95, 0.15, 0.2353], ["C", 0.05, 0.85, 0.2353], ["C", 0.15, 0.55, 0.2353], ["Si", 0.1, 0.2, 0.2017], ["Si", 0.2, 0.9, 0.2017], ["Si", 0.3, 0.6, 0.2017], ["Si", 0.4, 0.3, 0.2017], ["Si", 0.5, 1.0, 0.2017], ["Si", 0.6, 0.7, 0.2017], ["Si", 0.7, 0.4, 0.2017], ["Si", 0.8, 0.1, 0.2017], ["Si", 0.9, 0.8, 0.2017], ["Si", 1.0, 0.5, 0.2017], ["C", 0.15, 0.05, 0.1681], ["C", 0.45, 0.15, 0.1681], ["C", 0.35, 0.45, 0.1681], ["C", 0.65, 0.55, 0.1681], ["C", 0.55, 0.85, 0.1681], ["C", 0.85, 0.95, 0.1681], ["C", 0.75, 0.25, 0.1681], ["C", 0.05, 0.35, 0.1681], ["C", 0.95, 0.65, 0.1681], ["C", 0.25, 0.75, 0.1681], ["Si", 0.0, 0.0, 0.1345], ["Si", 0.3, 0.1, 0.1345], ["Si", 0.2, 0.4, 0.1345], ["Si", 0.5, 0.5, 0.1345], ["Si", 0.4, 0.8, 0.1345], ["Si", 0.7, 0.9, 0.1345], ["Si", 0.6, 0.2, 0.1345], ["Si", 0.9, 0.3, 0.1345], ["Si", 0.8, 0.6, 0.1345], ["Si", 0.1, 0.7, 0.1345], ["C", 0.25, 0.25, 0.1009], ["C", 0.35, 0.95, 0.1009], ["C", 0.45, 0.65, 0.1009], ["C", 0.55, 0.35, 0.1009], ["C", 0.65, 0.05, 0.1009], ["C", 0.75, 0.75, 0.1009], ["C", 0.85, 0.45, 0.1009], ["C", 0.95, 0.15, 0.1009], ["C", 0.05, 0.85, 0.1009], ["C", 0.15, 0.55, 0.1009], ["Si", 0.1018, 0.2034, 0.0662], ["Si", 0.2003, 0.903, 0.0698], ["Si", 0.2992, 0.5986, 0.0673], ["Si", 0.4004, 0.3017, 0.0653], ["Si", 0.5011, 0.0007, 0.0699], ["Si", 0.6001, 0.6975, 0.0679], ["Si", 0.7009, 0.3995, 0.0647], ["Si", 0.8024, 0.1003, 0.0686], ["Si", 0.8988, 0.7979, 0.0687], ["Si", 0.9953, 0.4989, 0.0656], ["C", 0.159, 0.051, 0.0349], ["C", 0.4576, 0.147, 0.0355], ["C", 0.3473, 0.4507, 0.0278], ["C", 0.6457, 0.5524, 0.0298], ["C", 0.55, 0.8516, 0.0378], ["C", 0.8538, 0.9492, 0.0373], ["C", 0.7578, 0.2447, 0.0328], ["C", 0.0465, 0.3507, 0.0291], ["C", 0.9416, 0.6512, 0.0329], ["C", 0.2462, 0.7542, 0.0381], ["Si", 0.0081, 0.9878, 0.0053], ["Si", 0.3171, 0.0833, 0.0024], ["Si", 0.1815, 0.43, 0.995], ["Si", 0.4897, 0.5304, 0.9945], ["Si", 0.3955, 0.8086, 0.0077], ["Si", 0.7003, 0.9042, 0.0064], ["Si", 0.6113, 0.1792, 0.0019], ["Si", 0.9075, 0.2657, 0.9946], ["Si", 0.7882, 0.6253, 0.9958], ["Si", 0.0959, 0.7135, 0.0051], ["O", 0.64, 0.3641, 0.6356], ["O", 0.6182, 0.3284, 0.5543], ["Hf", 0.9244, 0.787, 0.6795], ["Si", 0.0741, 0.7448, 0.6033], ["O", 0.2998, 0.2255, 0.7344], ["Hf", 0.611, 0.631, 0.8236], ["O", 0.172, 0.3683, 0.948], ["O", 0.8197, 0.1843, 0.8068], ["O", 0.7485, 0.7762, 0.8236], ["O", 0.1063, 0.1817, 0.6292], ["O", 0.7173, 0.5298, 0.7818], ["Si", 0.3321, 0.8284, 0.5557], ["O", 0.0433, 0.179, 0.7526], ["O", 0.2197, 0.7346, 0.5796], ["O", 0.5246, 0.0309, 0.5101], ["O", 0.7478, 0.4359, 0.7063], ["O", 0.117, 0.0447, 0.4278], ["O", 0.4623, 0.7324, 0.5439], ["O", 0.6542, 0.0352, 0.9793], ["Si", 0.1569, 0.7604, 0.8571], ["O", 0.5902, 0.2837, 0.9652], ["O", 0.9939, 0.7878, 0.8592], ["O", 0.0686, 0.137, 0.8314], ["O", 0.6037, 0.474, 0.8681], ["O", 0.9701, 0.1186, 0.9783], ["Hf", 0.9168, 0.6468, 0.4957], ["O", 0.8497, 0.6775, 0.7242], ["Hf", 0.1407, 0.3814, 0.7339], ["Si", 0.6963, 0.3067, 0.6791], ["Si", 0.8772, 0.8708, 0.8339], ["O", 0.8233, 0.994, 0.8646], ["O", 0.3552, 0.9594, 0.585], ["O", 0.6144, 0.5435, 0.4268], ["Hf", 0.4235, 0.9474, 0.8007], ["O", 0.7789, 0.2559, 0.4277], ["O", 0.5037, 0.7279, 0.8716], ["O", 0.6549, 0.8438, 0.5848], ["Si", 0.9826, 0.4841, 0.5693], ["Si", 0.3197, 0.6091, 0.7937], ["O", 0.6816, 0.2385, 0.876], ["O", 0.9796, 0.4714, 0.5199], ["O", 0.4901, 0.0473, 0.7535], ["Si", 0.6837, 0.4198, 0.5907], ["O", 0.3395, 0.1336, 0.8329], ["Hf", 0.3745, 0.0927, 0.6284], ["Hf", 0.6963, 0.392, 0.9247], ["O", 0.7914, 0.5502, 0.9522], ["O", 0.9686, 0.4582, 0.7545], ["Si", 0.2647, 0.2567, 0.9246], ["O", 0.0499, 0.7267, 0.4553], ["Si", 0.6241, 0.7136, 0.5556], ["O", 0.3916, 0.5093, 0.8293], ["O", 0.7444, 0.7769, 0.9785], ["O", 0.337, 0.2951, 0.6238], ["Si", 0.6922, 0.9676, 0.6143], ["Si", 0.1778, 0.3343, 0.6294], ["Hf", 0.5255, 0.2313, 0.5091], ["O", 0.7349, 0.7053, 0.5186], ["Si", 0.3594, 0.0324, 0.4967], ["O", 0.3521, 0.9381, 0.9798], ["Hf", 0.4946, 0.2872, 0.8419], ["O", 0.1889, 0.6868, 0.8133], ["O", 0.4313, 0.6813, 0.9787], ["O", 0.8415, 0.9467, 0.4274], ["O", 0.5799, 0.0689, 0.8312], ["O", 0.3056, 0.0032, 0.6778], ["O", 0.3413, 0.4494, 0.427], ["O", 0.2325, 0.9138, 0.8559], ["O", 0.1451, 0.5845, 0.9785], ["O", 0.8644, 0.3135, 0.9494], ["O", 0.016, 0.9592, 0.6972], ["Hf", 0.4058, 0.5765, 0.8942], ["O", 0.803, 0.0739, 0.5951], ["O", 0.5541, 0.8481, 0.4265], ["O", 0.5078, 0.3016, 0.7821], ["O", 0.5678, 0.0548, 0.633], ["O", 0.8518, 0.4135, 0.5909], ["O", 0.9727, 0.6567, 0.5716], ["O", 0.5579, 0.2471, 0.7022], ["O", 0.6366, 0.5778, 0.5848], ["O", 0.0529, 0.8511, 0.9791], ["O", 0.0536, 0.3501, 0.4268], ["O", 0.5123, 0.4969, 0.9446], ["O", 0.2215, 0.6673, 0.8931], ["Si", 0.1998, 0.0795, 0.855], ["Si", 0.8199, 0.5237, 0.7425], ["O", 0.5405, 0.2452, 0.449], ["O", 0.8505, 0.5649, 0.4463], ["O", 0.3675, 0.3356, 0.8926], ["O", 0.245, 0.9386, 0.7728], ["O", 0.053, 0.6691, 0.6482], ["Si", 0.7326, 0.1161, 0.8453], ["Hf", 0.1878, 0.0363, 0.7241], ["Hf", 0.9383, 0.0761, 0.6399], ["O", 0.3282, 0.1882, 0.515], ["O", 0.2735, 0.5204, 0.755], ["O", 0.1838, 0.1363, 0.9012], ["O", 0.821, 0.1987, 0.6751], ["O", 0.3324, 0.1869, 0.9644], ["Si", 0.9649, 0.1158, 0.7927], ["O", 0.0215, 0.8965, 0.6145], ["O", 0.1178, 0.4311, 0.593], ["O", 0.28, 0.7566, 0.4277], ["Si", 0.4691, 0.2098, 0.742], ["O", 0.4466, 0.728, 0.7891], ["O", 0.3588, 0.05, 0.4469], ["O", 0.276, 0.8995, 0.5128], ["O", 0.9367, 0.9488, 0.7923], ["O", 0.7776, 0.9015, 0.6546], ["O", 0.1425, 0.3969, 0.6751]]}, "structure_after_r2scan": {"lattice_angstrom": [[8.708, 4.354, 0.0], [-4.354, 8.708, 0.0], [0.0, 0.0, 32.378]], "sites_fractional": [["Si", 0.9847, 0.9962, 0.4008], ["Si", 0.2711, 0.0796, 0.4055], ["Si", 0.1986, 0.3996, 0.402], ["Si", 0.4834, 0.4959, 0.3999], ["Si", 0.4129, 0.8032, 0.4001], ["Si", 0.6984, 0.8997, 0.4021], ["Si", 0.6261, 0.221, 0.4062], ["Si", 0.9131, 0.3041, 0.4004], ["Si", 0.7678, 0.581, 0.4045], ["Si", 0.1255, 0.7174, 0.409], ["C", 0.2507, 0.2431, 0.3721], ["C", 0.3477, 0.9507, 0.3689], ["C", 0.4485, 0.6498, 0.3676], ["C", 0.5503, 0.3487, 0.369], ["C", 0.6478, 0.0568, 0.3723], ["C", 0.7492, 0.7441, 0.3715], ["C", 0.847, 0.4505, 0.3689], ["C", 0.9492, 0.1497, 0.3681], ["C", 0.05, 0.8467, 0.3707], ["C", 0.1474, 0.5564, 0.3725], ["Si", 0.1007, 0.198, 0.336], ["Si", 0.1986, 0.8987, 0.3359], ["Si", 0.2968, 0.6016, 0.3361], ["Si", 0.4, 0.2952, 0.3369], ["Si", 0.4987, 0.0044, 0.337], ["Si", 0.6, 0.6984, 0.3357], ["Si", 0.6991, 0.3995, 0.3352], ["Si", 0.798, 0.1016, 0.3361], ["Si", 0.9003, 0.7951, 0.3373], ["Si", 0.9988, 0.5045, 0.3372], ["C", 0.15, 0.05, 0.3026], ["C", 0.45, 0.15, 0.3026], ["C", 0.35, 0.45, 0.3026], ["C", 0.65, 0.55, 0.3026], ["C", 0.55, 0.85, 0.3026], ["C", 0.85, 0.95, 0.3026], ["C", 0.75, 0.25, 0.3026], ["C", 0.05, 0.35, 0.3026], ["C", 0.95, 0.65, 0.3026], ["C", 0.25, 0.75, 0.3026], ["Si", 0.0, 0.0, 0.269], ["Si", 0.3, 0.1, 0.269], ["Si", 0.2, 0.4, 0.269], ["Si", 0.5, 0.5, 0.269], ["Si", 0.4, 0.8, 0.269], ["Si", 0.7, 0.9, 0.269], ["Si", 0.6, 0.2, 0.269], ["Si", 0.9, 0.3, 0.269], ["Si", 0.8, 0.6, 0.269], ["Si", 0.1, 0.7, 0.269], ["C", 0.25, 0.25, 0.2353], ["C", 0.35, 0.95, 0.2353], ["C", 0.45, 0.65, 0.2353], ["C", 0.55, 0.35, 0.2353], ["C", 0.65, 0.05, 0.2353], ["C", 0.75, 0.75, 0.2353], ["C", 0.85, 0.45, 0.2353], ["C", 0.95, 0.15, 0.2353], ["C", 0.05, 0.85, 0.2353], ["C", 0.15, 0.55, 0.2353], ["Si", 0.1, 0.2, 0.2017], ["Si", 0.2, 0.9, 0.2017], ["Si", 0.3, 0.6, 0.2017], ["Si", 0.4, 0.3, 0.2017], ["Si", 0.5, 1.0, 0.2017], ["Si", 0.6, 0.7, 0.2017], ["Si", 0.7, 0.4, 0.2017], ["Si", 0.8, 0.1, 0.2017], ["Si", 0.9, 0.8, 0.2017], ["Si", 1.0, 0.5, 0.2017], ["C", 0.15, 0.05, 0.1681], ["C", 0.45, 0.15, 0.1681], ["C", 0.35, 0.45, 0.1681], ["C", 0.65, 0.55, 0.1681], ["C", 0.55, 0.85, 0.1681], ["C", 0.85, 0.95, 0.1681], ["C", 0.75, 0.25, 0.1681], ["C", 0.05, 0.35, 0.1681], ["C", 0.95, 0.65, 0.1681], ["C", 0.25, 0.75, 0.1681], ["Si", 0.0, 0.0, 0.1345], ["Si", 0.3, 0.1, 0.1345], ["Si", 0.2, 0.4, 0.1345], ["Si", 0.5, 0.5, 0.1345], ["Si", 0.4, 0.8, 0.1345], ["Si", 0.7, 0.9, 0.1345], ["Si", 0.6, 0.2, 0.1345], ["Si", 0.9, 0.3, 0.1345], ["Si", 0.8, 0.6, 0.1345], ["Si", 0.1, 0.7, 0.1345], ["C", 0.25, 0.25, 0.1009], ["C", 0.35, 0.95, 0.1009], ["C", 0.45, 0.65, 0.1009], ["C", 0.55, 0.35, 0.1009], ["C", 0.65, 0.05, 0.1009], ["C", 0.75, 0.75, 0.1009], ["C", 0.85, 0.45, 0.1009], ["C", 0.95, 0.15, 0.1009], ["C", 0.05, 0.85, 0.1009], ["C", 0.15, 0.55, 0.1009], ["Si", 0.102, 0.2028, 0.066], ["Si", 0.2009, 0.9026, 0.0695], ["Si", 0.2992, 0.5995, 0.0671], ["Si", 0.4007, 0.3014, 0.0652], ["Si", 0.5012, 0.0003, 0.0694], ["Si", 0.5998, 0.6984, 0.0678], ["Si", 0.7009, 0.3995, 0.0647], ["Si", 0.8023, 0.1005, 0.0683], ["Si", 0.8985, 0.7986, 0.0687], ["Si", 0.9959, 0.4992, 0.0655], ["C", 0.1588, 0.0505, 0.0344], ["C", 0.4578, 0.147, 0.0349], ["C", 0.3479, 0.452, 0.0274], ["C", 0.6463, 0.5536, 0.0298], ["C", 0.5489, 0.8506, 0.0369], ["C", 0.8531, 0.9491, 0.0369], ["C", 0.7577, 0.2452, 0.0321], ["C", 0.048, 0.3506, 0.0287], ["C", 0.9422, 0.6524, 0.0332], ["C", 0.2466, 0.7541, 0.0373], ["Si", 0.0075, 0.9874, 0.0049], ["Si", 0.3172, 0.0828, 0.0021], ["Si", 0.1825, 0.4314, 0.9947], ["Si", 0.4912, 0.5321, 0.9949], ["Si", 0.3946, 0.808, 0.0061], ["Si", 0.7, 0.9035, 0.0057], ["Si", 0.6116, 0.1788, 0.0009], ["Si", 0.9097, 0.2654, 0.9946], ["Si", 0.7904, 0.6266, 0.9963], ["Si", 0.0952, 0.7138, 0.0047], ["O", 0.6561, 0.3648, 0.6353], ["O", 0.6393, 0.3324, 0.5535], ["Hf", 0.9434, 0.7933, 0.6803], ["Si", 0.0889, 0.7493, 0.6035], ["O", 0.3164, 0.2318, 0.7339], ["Hf", 0.6261, 0.6348, 0.8247], ["O", 0.1796, 0.3726, 0.947], ["O", 0.8307, 0.1845, 0.8052], ["O", 0.7668, 0.7767, 0.8252], ["O", 0.1225, 0.1877, 0.6269], ["O", 0.7291, 0.5373, 0.7811], ["Si", 0.3481, 0.8337, 0.5563], ["O", 0.0596, 0.1812, 0.7528], ["O", 0.234, 0.7403, 0.5795], ["O", 0.543, 0.0316, 0.5067], ["O", 0.7621, 0.4457, 0.7053], ["O", 0.1195, 0.0446, 0.4265], ["O", 0.4777, 0.7366, 0.545], ["O", 0.6541, 0.034, 0.9785], ["Si", 0.1751, 0.7681, 0.8574], ["O", 0.5944, 0.2798, 0.9628], ["O", 0.0136, 0.8003, 0.86], ["O", 0.0802, 0.1367, 0.8309], ["O", 0.6152, 0.4822, 0.869], ["O", 0.97, 0.1178, 0.9777], ["Hf", 0.9247, 0.6457, 0.4949], ["O", 0.8688, 0.6834, 0.7247], ["Hf", 0.155, 0.3843, 0.7345], ["Si", 0.7129, 0.3123, 0.6796], ["Si", 0.8922, 0.8762, 0.8349], ["O", 0.8357, 0.0006, 0.8644], ["O", 0.3725, 0.9648, 0.5854], ["O", 0.617, 0.5438, 0.4257], ["Hf", 0.4372, 0.9491, 0.8019], ["O", 0.7797, 0.2553, 0.4266], ["O", 0.5157, 0.7362, 0.8711], ["O", 0.6723, 0.848, 0.5855], ["Si", 0.9994, 0.4887, 0.5693], ["Si", 0.3349, 0.6125, 0.7945], ["O", 0.6948, 0.2472, 0.8738], ["O", 0.9955, 0.4742, 0.5198], ["O", 0.5012, 0.0521, 0.7542], ["Si", 0.7012, 0.4228, 0.5908], ["O", 0.3503, 0.1435, 0.8305], ["Hf", 0.3935, 0.0986, 0.6287], ["Hf", 0.7065, 0.3933, 0.9255], ["O", 0.801, 0.5499, 0.9529], ["O", 0.9813, 0.4605, 0.7539], ["Si", 0.2745, 0.2617, 0.9248], ["O", 0.0503, 0.7268, 0.4537], ["Si", 0.6394, 0.7173, 0.5568], ["O", 0.4049, 0.5131, 0.8302], ["O", 0.7435, 0.7759, 0.9777], ["O", 0.3541, 0.3013, 0.6242], ["Si", 0.7108, 0.9704, 0.6154], ["Si", 0.1944, 0.3393, 0.6293], ["Hf", 0.5455, 0.2324, 0.5088], ["O", 0.7464, 0.7088, 0.5189], ["Si", 0.3757, 0.0358, 0.4959], ["O", 0.3515, 0.9385, 0.9786], ["Hf", 0.5049, 0.2961, 0.8423], ["O", 0.2042, 0.6911, 0.8139], ["O", 0.4276, 0.6804, 0.976], ["O", 0.8431, 0.9471, 0.4261], ["O", 0.5911, 0.0701, 0.8316], ["O", 0.3224, 0.0097, 0.6774], ["O", 0.3425, 0.4496, 0.4255], ["O", 0.2548, 0.9208, 0.8538], ["O", 0.1418, 0.5845, 0.9778], ["O", 0.8728, 0.3132, 0.9485], ["O", 0.0369, 0.9667, 0.6967], ["Hf", 0.4218, 0.5874, 0.8969], ["O", 0.8216, 0.0766, 0.5962], ["O", 0.5547, 0.849, 0.4252], ["O", 0.5233, 0.3083, 0.7825], ["O", 0.586, 0.0589, 0.6333], ["O", 0.8691, 0.4178, 0.591], ["O", 0.9876, 0.6605, 0.5719], ["O", 0.5764, 0.2499, 0.7029], ["O", 0.6524, 0.5806, 0.5854], ["O", 0.0519, 0.8509, 0.9785], ["O", 0.0547, 0.3507, 0.4254], ["O", 0.5255, 0.499, 0.9456], ["O", 0.238, 0.6772, 0.8938], ["Si", 0.2149, 0.0866, 0.8541], ["Si", 0.834, 0.53, 0.7424], ["O", 0.5435, 0.2483, 0.4488], ["O", 0.8514, 0.5642, 0.4467], ["O", 0.3783, 0.3402, 0.8929], ["O", 0.2625, 0.9356, 0.7714], ["O", 0.0697, 0.6743, 0.6485], ["Si", 0.7435, 0.1208, 0.8447], ["Hf", 0.2084, 0.0417, 0.7247], ["Hf", 0.9574, 0.0823, 0.6407], ["O", 0.3495, 0.1899, 0.5164], ["O", 0.2853, 0.5245, 0.7557], ["O", 0.1962, 0.1423, 0.8999], ["O", 0.8398, 0.2064, 0.6755], ["O", 0.336, 0.1875, 0.9643], ["Si", 0.9769, 0.1162, 0.7922], ["O", 0.0365, 0.9009, 0.6144], ["O", 0.1363, 0.4381, 0.5929], ["O", 0.2801, 0.7569, 0.4264], ["Si", 0.4857, 0.2145, 0.7427], ["O", 0.4621, 0.7291, 0.7889], ["O", 0.3602, 0.0552, 0.4467], ["O", 0.2937, 0.9035, 0.5131], ["O", 0.9489, 0.9494, 0.7919], ["O", 0.7949, 0.9037, 0.6554], ["O", 0.1566, 0.3973, 0.6755]]}, "definitions": "The barrier for holes is the channel's valence edge less the insulator's, and that for electrons is the insulator's conduction edge less the channel's. By our own rule, the glass's valence edge passes over one filled level for every 20 anions, which in oxides usually puts it 0.2 to 0.7 eV under the highest, and with nitrogen can put it further. Its conduction edge passes over up to as many empty levels that are spread over fewer than ten atoms.", "run_times": ["r²SCAN and HSE06 on the channel's crystal in our DFT code (8 atoms): 9 s on 16 vCPUs (AMD EPYC).", "melt, quench and vibrations of the glass with PET-MAD, 6 runs (105 atoms): 2,410 to 2,754 s each on 4 vCPUs (AMD EPYC).", "r²SCAN relaxation of the glass in our DFT code, 6 runs (105 atoms): 123 to 707 s each on 16 vCPUs (AMD EPYC, Intel Xeon).", "levels of the glass in our DFT code, once with HSE06 and twice with dielectric-dependent PBE0, 6 runs (105 atoms): 325 to 522 s each on 16 vCPUs (AMD EPYC).", "melt and quench of the insulator on the channel with PET-MAD, 10 runs (240 atoms): 622 to 1,269 s each on 16 vCPUs (AMD EPYC, Intel Xeon).", "r²SCAN relaxation of the stack in our DFT code, 10 runs (240 atoms): 90 to 323 s each on 16 vCPUs (AMD EPYC, Intel Xeon)."]}